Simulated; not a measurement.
{"formula": "WS2", "space_group": "P6_3/mmc", "property": "point defect", "of": {"defect": "interstitial Ar"}, "method": {"name": "DD-RSH-CAM supercell at one k-point, with the atoms relaxed from where r²SCAN+rVV10 left them after a search in PBEsol, and corrected for its size", "program": "VASP 6.6.1, with our DFT code for the band gap and the permittivities, and pydefect 0.10.1 for the correction", "known_error": "This sort of defect wasn't checked systematically, but donors' levels deeper than 0.1 eV were 0.4 eV from measured ones on average, and anion vacancies' 0.2 eV; those tests had no relaxation in the hybrid. This method failed a later check on impurities of many sorts, though it would have passed without the cases in Ge. It missed 6 of 24 measured levels, and we allowed at most a fifth. With each missed one put at a band edge, it was off by 19% of the gap on average, and a guess of mid-gap by 28%. That leaves out 82 more, which it hadn't settled or hadn't been run for. Of the 17 in hosts other than Ge it missed 3, and was off by 14%, against that guess's 25%."}, "notes": ["Charges from +2 to −2 were calculated, in a supercell of 54 atoms whose images lie 9.5 Å apart. There, at one mean-value k-point, away from Γ, VASP relaxed 13 defect structures with PBEsol, and then, with r²SCAN+rVV10, the best at each charge that the defect held. A relaxation stops, often at its first step in the second functional, once it is predicted to gain under 4 meV more in the first or 8 meV in the second, and that gain is counted. One that runs out of steps may have up to 50 meV left. The size correction (after Kumagai and Oba) uses a static permittivity of 5.4 to 13.3 by axis.", "Only its likeliest places were calculated, so a lower one may have been missed. Only the nearest neighbours are listed, so longer bonds may be left out.", "The remaining notes are on the crystal's structure and ground state.", "The gap in r²SCAN+rVV10 is typically 20 to 30% too narrow, by our tests."], "caution": "Some of these results are doubtful; see the notes after them.", "structure": {"cell": {"a": 3.17, "c": 12.492}, "sites": [["W", "2c", "1/3", "2/3", 0.25], ["S", "4f", "1/3", "2/3", 0.6249]], "relaxed_in": "r²SCAN+rVV10", "starting_structure": "a measured one from the Crystallography Open Database"}, "values": {"stable_charges": null, "transition_levels": null}, "ground_state": {"method": "r²SCAN+rVV10", "program": "our DFT code", "energy_above_hull_meV_per_atom": 0, "magnetic_order": "none"}, "notes_on_the_results": {"notes": ["The defect's levels aren't settled, since at a charge of +2 the whole cell rearranged. Started from the same rearrangement, the perfect supercell gains nothing that matters in PBEsol, so the rearrangement is the defect's own, and reaches too far for this cell. The study goes on without counting those runs of the defect, so none of the numbers below is settled.", "VASP then relaxed the perfect cell and two of the defect's structures in DD-RSH-CAM, on the same lattice but without dispersion forces. The perfect cell's atoms moved by up to 0.02 Å, which gained 0.17 eV, and the defect's structures were given the same moves beforehand. The valence-band top is the perfect cell's highest level, moved by r²SCAN's step from its k-point to the true top. The gap of 1.62 eV is DD-RSH-CAM's by our DFT code on r²SCAN's structure, plus the 0.01 eV by which relaxing widened it at the cell's k-point. These values leave out spin–orbit coupling, which narrows the ground state's gap by 0.05 eV. DD-RSH-CAM's share of exact exchange falls from 100% at short range to 9% at long range, which is the inverse of the crystal's electronic permittivity, and is half way between at 0.3 Å. Where a band edge is made of d levels whose shell isn't full, DD-RSH-CAM's gap can be far too wide: by 1 to 3 eV in the monoxides from MnO to NiO (Liu et al., 2020, J. Phys.: Condens. Matter 32, 015502). In our tests it is 0.7 eV too wide in TiO₂, whose shell is empty, and in LiCoO₂, whose cobalt has no moment, it is 6.5 eV where HSE06 gives 4.2.", "The states that are counted give no level in the gap.", "Counting from the valence-band top, the study from r²SCAN+rVV10's energies, in HSE06's gap of 1.6 eV, has no level in the gap.", "At a charge of 0, it has 6 S at 2.67 Å.", "The defect's own relaxation in DD-RSH-CAM gained 0.01 eV at +2 and 0.01 eV at 0.", "At a charge of +2 at least one starting structure didn't settle, or rearranged the whole cell, and is left out.", "No functional gave this defect settled charges or levels, so there are none to compare.", "Across a series of dopants between the atoms in this crystal, r²SCAN+rVV10, HSE06 and DD-RSH-CAM only partly agree on the trend of the levels that all three give as values. Among 6 dopants, 10 pairs of those levels have the same charges and lie at least 5% of the gap apart in some functional, and all three put 7 of these pairs in the same order. That leaves out any level that one of them doesn't settle, on which they may agree less. On whether a dopant can turn positive, negative, both or neither anywhere in the gap, they agree for 10 of the 11 whose stable charges all three give."]}, "run_times": {"this_property": ["Our DFT code, r²SCAN DFPT permittivity and Born charges with their ground state (6 atoms, 243 k-points, further k-points of its own for the field's response): 30 s on 4 vCPUs (AMD EPYC).", "Our DFT code, RPA@r²SCAN dielectric matrix at one q-point with its ground state (6 atoms, 9 k-points, 976 empty bands, 150 eV screening cutoff): 7 s on 16 vCPUs (AMD EPYC).", "Our DFT code, DD-RSH-CAM single point (6 atoms, 243 k-points): 22 s on 16 vCPUs (AMD EPYC).", "Our DFT code, DD-RSH-CAM's screened stand-in single point with band energies (6 atoms, 243 k-points, bands at 4 k-points): 52 s on 16 vCPUs (AMD EPYC).", "Our DFT code, r²SCAN single point, 2 runs (6 atoms): 5 s (98 k-points) and 5 s (432 k-points) on 4 vCPUs (AMD EPYC).", "Our DFT code, r²SCAN single point with band energies, 4 runs (6 atoms): from 4 s (98 k-points, bands at 7 k-points) to 5 s (98 k-points, bands at 21 k-points) on 4 vCPUs (AMD EPYC), summing to 18 s.", "Our DFT code, HSE06 single point with band energies (6 atoms, 243 k-points, bands at 4 k-points): 33 s on 16 vCPUs (AMD EPYC).", "Our DFT code, r²SCAN DFPT Γ-point phonons, permittivity and Born charges with their ground state (6 atoms, 243 k-points, further k-points of its own for the field's response): 18 s on 16 vCPUs (AMD EPYC).", "pydefect, finite-size charge corrections, 12 runs: 2 to 4 s each on 4 vCPUs, summing to 37 s.", "Its runs, timed or not, include those on the perfect crystal, and the semilocal search for the defect's structures."]}}